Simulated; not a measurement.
{"formula": "Ca5Si3", "space_group": "I4/mcm", "property": "phonon-limited electrical resistivity", "method": {"name": "An attempt at harmonic phonons and their coupling to the electrons by linear response in r²SCAN, without spin–orbit coupling, and then at the Boltzmann equation, whose result our own script scales to the converged plasma energy", "program": "dft"}, "notes": ["The DFT code relaxed the crystal again in r²SCAN, where its volume is the same. Linear response gave its harmonic phonons and their coupling to the electrons, on a mesh that stands for a supercell 15 Å wide. The electrons' smearing of 0.4 eV, with which the phonons were calculated, can hide a weak charge-density wave. For the sums over the Fermi surface, the phonons and their coupling were interpolated onto a much denser mesh."], "caution": "Some of these results are doubtful; see the notes after them.", "structure": {"cell": {"a": 7.644, "c": 14.757}, "sites": [["Ca", "4c", 0, 0, 0], ["Ca", "16l", 0.181, 0.681, 0.1391], ["Si", "4a", 0, 0, 0.25], ["Si", "8h", 0.3879, 0.8879, 0]], "relaxed_in": "r²SCAN", "starting_structure": "a measured one from the Crystallography Open Database"}, "values": {"resistivity_300K_microohm_cm": null}, "ground_state": {"method": "r²SCAN", "program": "dft", "energy_above_hull_meV_per_atom": 0, "magnetic_order": "none"}, "notes_on_the_results": {"notes": ["No value is given. It is a semimetal or a poor metal, with a plasma energy of 0.8 eV in r²SCAN, whose few carriers depend too much on the functional and the mesh.", "The run's numbers follow all the same. They may be far off.", "By the Boltzmann equation, phonons give a perfect crystal 301 μΩ cm at 300 K, as the inverse of its mean conductivity. It is 267 in the plane of a and b, and 404 along c.", "Carriers, in r²SCAN: a plasma energy of 0.76 eV, 0.21 states per eV per atom at the Fermi level, and a root mean square speed of 0.17 × 10⁶ m/s. The plasma energy is a root mean square over directions. It is 0.761 in the plane of a and b, and 0.757 along c. The density of states is averaged over much less than 0.1 eV, and a mean over that range differs from it.", "Scattering: λ = 0.17, and λ_tr = 0.22 with each collision counted by how much it turns the current. Half of λ_tr comes from phonons under 20.4 meV. The lifetime, by Drude's formula, is 28.2 fs.", "In μΩ cm, the resistivity is 1207 λ_tr over the square of the plasma energy in eV, times 0.95 for how fully 300 K excites the phonons, and times 0.71 for the rest: the current favours the states that scatter least, and the bands change within kT of the Fermi level. With only the temperature and the phonons' excitation changed, as in Ziman's formula, it rises by 0.370% per K at 300 K, and falls to 40.3 μΩ cm at 77 K, where that formula errs high. Half of the resistivity at 77 K comes from phonons under 19.3 meV.", "The mean free path, weighted by the current, is 8.97 nm. A square wire 8 nm wide along a, the best of three directions at right angles, would have 521 μΩ cm, if its walls scatter every electron diffusely. Wires in other directions may differ: in our two tests on cubic metals, they gave up to 7% more in NiAl, and about twice as much in ReO₃.", "By Drude's formula, the resistivity is scaled from the plasma energy on the Fermi surface's mesh to the converged one. The mean free path isn't scaled, and its change with the mesh isn't given. With an eighth of the points on the mesh for the Fermi surface, the resistivity comes out within 1%, and the wire's differs by under 1%. The density of states on the mesh for the Fermi surface is 4% below the converged one, so λ is probably about as much too low. The figure that is given for the states at the Fermi level is the converged one, and not the mesh's. The phonons' own mesh wasn't refined. The phonons were calculated directly at none of the wavevectors that would double the primitive cell, so an instability there could be missed."], "on_the_method": {"known_error": "In our tests it gave 0.35 to 1.6 times the measured resistivities of 37 compounds, and typically 0.85 times. Those runs had passed the checks that this one failed."}}, "run_times": {"this_property": ["r²SCAN single point, 2 runs (16 atoms): 9 s (3×3×3 k-mesh) and 22 s (200 k-points) on 4 vCPUs (AMD EPYC).", "r²SCAN relaxation (16 atoms, 5×5×5 k-mesh, 2 steps): 7 s on 16 vCPUs (AMD EPYC).", "r²SCAN DFPT electron–phonon coupling with its ground state, Boltzmann resistivity and Eliashberg equations (16 atoms, 72 k-points, 9-point q-mesh, 1,944-point fine k- and q-mesh): 29 min on 60 vCPUs (Intel Xeon).", "Together these used 29 vCPU-hours."]}}